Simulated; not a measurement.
{"formula": "Cd4CrPaO8", "space_group": "R3m", "property": "magnetic ground state among collinear orders", "method": {"name": "r²SCAN+U (U = 1 eV on Cr)", "program": "dft", "known_error": "On oxides and halides with a U in our tests, it told rightly whether a magnet has a net moment or is an antiferromagnet in 158 of 184, missed measured ordered moments by 0.3 μB on average, and gave an order to 10 of 11 that really have none."}, "notes": ["The moments are spins alone, and a site's is that within a sphere whose radius is about 0.4 of its atom's shortest bond.", "The values with spin–orbit coupling rest on a further run, with no atom moved and the spins started along c. All the others leave it out.", "Few compounds of Pa have been made, so a missing competing phase is likelier than usual.", "In our tests on oxides, the gap in r²SCAN with a U missed measured ones by 0.5 eV on average, and was about as often too wide as too narrow."], "caution": "Some of these results are doubtful; see the notes after them.", "values": {"magnetic_order": "antiferromagnetic", "kind_of_order_is_decided_in_this_method": false, "net_moment_μB_per_formula_unit": 0.0, "site_moments_μB": {"Cr": [2.43, -2.43]}, "with_spin_orbit": {"sizes_of_spin_moments_μB": {"Cr": 2.43}}, "without_it_on_the_same_k_points": {"sizes_of_spin_moments_μB": {"Cr": 2.43}}, "list_of_orders": [{"order": "the ground state's order (spins opposed in none of the Cr–Cr pairs at 6.41 Å and all at 6.64 Å)", "energy_meV_per_magnetic_atom": -0.4}, {"order": "parallel spins", "energy_meV_per_magnetic_atom": 0}, {"order": "spins opposed in 2/3 of the Cr–Cr pairs at 6.41 Å and 2/3 at 6.64 Å", "energy_meV_per_magnetic_atom": 0.1}, {"order": "spins opposed in 2/3 of the Cr–Cr pairs at 6.41 Å and 1/3 at 6.64 Å", "energy_meV_per_magnetic_atom": 0.5}]}, "structure": {"cell": {"a": 6.411, "c": 16.551}, "sites": [["Cd", "3a", 0, 0, 0], ["Cd", "9b", 0.1611, 0.8389, 0.203], ["Cr", "3a", 0, 0, 0.366], ["Pa", "3a", 0, 0, 0.7313], ["O", "3a", 0, 0, 0.1293], ["O", "3a", 0, 0, 0.6067], ["O", "9b", 0.1574, 0.8426, 0.4428], ["O", "9b", 0.1892, 0.8108, 0.9645]], "relaxed_in": "r²SCAN+U (U = 1 eV on Cr)", "starting_structure": "a calculated one from the Alexandria database"}, "ground_state": {"method": "r²SCAN+U", "program": "dft", "energy_above_hull_meV_per_atom": 225}, "notes_on_the_results": {"notes": ["By their coarse meshes of k-points, the list's energies can be several meV off.", "The lowest orders that were compared lie within 1 meV per magnetic atom of each other, so in this method the crystal would order only below about 10 K, if at all, unless other pairs of spins couple more strongly.", "The magnetic order is undecided, since the lowest states are too close to rank with confidence. One of them has a net moment of 3.0 μB per formula unit, and the values are for another. Spins are parallel out to 6.41 Å, and opposed in all of the Cr–Cr pairs at 6.64 Å and in all at 9.23 Å. The spins form alternating (001) layers, 5.5 Å apart. With its spins parallel, the net moment is 3.00 μB per formula unit, which counts the spin outside the spheres too.", "This is the lowest state found from five collinear starts. The list's distances and energies, per Cr, are from rougher runs with fewer k-points, on the structure relaxed from parallel spins. With the full k-points, and relaxed only where that promised a gain, this state lies 0.5 meV per Cr below parallel spins. Relaxing this order promised next to no gain, so its structure is the one to which the parallel start relaxed. The gap depends on the order: in r²SCAN+U and on the same k-points, another state, with a net moment of 3.0 μB per formula unit, has a gap that is 0.15 eV narrower. The list leaves out the state without moments, which lies at +3302."]}}